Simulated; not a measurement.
{"formula": "Lu3Pd4", "space_group": "R-3", "property": "plasma frequency and Fermi velocity", "method": {"name": "r²SCAN", "program": "The DFT code and BoltzTraP2 26.3.1", "known_error": "In our tests on 28 metals, its plasma frequencies missed the measured ones by 13% in the median and were mostly too high, most of all in the magnets Fe and FeSn, at 1.7 and 2.6 times the measured."}, "notes": ["BoltzTraP2 interpolated the bands from 1128 irreducible k-points. The sums over the Fermi surface are at 300 K, without spin–orbit coupling. The plasma frequency is Drude's, unscreened. All electrons are taken to have one mean free path λ, which isn't calculated. Correlations that make electrons heavier are left out."], "structure": {"cell": {"a": 12.864, "c": 5.655}, "sites": [["Lu", "18f", 0.0406, 0.2119, 0.2335], ["Pd", "3a", 0, 0, 0], ["Pd", "3b", 0, 0, 0.5], ["Pd", "18f", 0.05, 0.2656, 0.7195]], "relaxed_in": "r²SCAN", "starting_structure": "a calculated one from the Materials Project"}, "values": {"plasma_frequency_eV": 3.34, "rms_fermi_velocity_1e5_m_per_s": 4.85, "resistivity_times_mean_free_path_1e-16_ohm_m2": 22.5, "lowest_plasma_frequency_eV": 3.22, "highest_plasma_frequency_eV": 3.4, "resistivity_times_mean_free_path_along_best_axis_1e-16_ohm_m2": 22.3, "resistivity_times_mean_free_path_along_worst_axis_1e-16_ohm_m2": 23.1}, "ground_state": {"method": "r²SCAN", "program": "dft", "energy_above_hull_meV_per_atom": 0, "magnetic_order": "none"}, "notes_on_the_results": {"notes": ["The plasma frequency is 3.40 eV in the ab plane and 3.22 along c, with a root mean square of 3.34. On their own k-mesh, these sums have 0.35 states per eV and atom at the Fermi level.", "The resistivity times λ is 22.3 × 10⁻¹⁶ Ω m² in the ab plane and 23.1 along c, with a harmonic mean of 22.5."]}, "run_times": {"this_property": ["r²SCAN single point with band energies, 9 runs (14 atoms, 175 k-points): from 15 s (bands at 62 k-points) to 58 s (bands at 442 k-points) on 16 vCPUs (AMD EPYC), summing to 6.2 min.", "BoltzTraP2, band interpolation and Boltzmann transport, 4 runs (14 atoms, 7 bands): from 4 s (62 irreducible k-points) to 9 s (1,128 irreducible k-points) on 4 vCPUs (AMD EPYC), summing to 23 s.", "Together these used 1.7 vCPU-hours."]}}